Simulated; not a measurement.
{"material": "amorphous SiO₂/largely crystalline HfO₂ with an oxide layer of Pr, at 3.6×10¹⁴ cations/cm²", "family": "thinner and thicker dipole layers between amorphous silica and largely crystalline hafnia", "design": {"dopant": "Pr", "codopant": null, "share": 50, "cations": 4}, "added_cations_1e14_per_cm2": {"Pr": 3.63}, "method": "Learned potentials made this structure. NEP89 quenched the two films, and PET-MAD relaxed them, and then, with every mass set to 25 u, melted the middle of the stack at 5000 K, held it at 3200 K for 4.5 ps, cooled it to 1400 K in 9 ps and then to 100 K, and relaxed it. r²SCAN in our DFT code at 500 eV (PAW, Γ point, dipole correction) then relaxed it for up to 12 steps, towards 0.12 eV/Å. Atoms tagged 0 stayed where the potentials put them, and those tagged 2 moved as one body. The undoped stacks' and crystalline oxides' values were calculated beforehand in our DFT code, with the same PAW files. A threshold shift is the vacuum step of a blank, which is the same stack with a layer of HfO₂, less this stack's. The learned potential is poor for open 4f shells, so it melted La in place of Pr, and only the DFT relaxation tells the two apart. There Pr is trivalent, with its 4f electrons held in the core, so their levels are left out of the gap. The blank's layer has as many cations as this one. What HSE06 adds to the blank is taken from a blank with eight. No cell was tested for whether bonds still join the silica to the hafnia.", "check_against_measurements": "At this dose the method failed its check. With La, Al and Y, mean shifts from the blank were 0.165 V off, where predicting no shift gives 0.166, though the three came out in the measured order. From the stack with no layer, which wasn't the check's zero, they were 0.05 V off. The measured values were interpolated or scaled from other doses, and the other elements and quantities are unchecked at this one. No measured shift was compared for Pr.", "limits": "There is no silicon channel, gate metal or fixed charge, and the layer was put at the interface by hand. The potentials have no explicit long-range electrostatics. PET-MAD's energies favour large dipoles more than r²SCAN's do, so it probably exaggerates differences between layers. The slab's free faces can set its gap. The melt's height is fixed by an assumed volume for each oxide, which the added thickness mostly repeats.", "note": "This is one small glass. Its step scatters from glass to glass by 0.6 to 1.2 V, depending on the layer, so only the mean of many is a prediction. A state's shares are as our DFT code divides it among the atoms, and another division would give other shares.", "caution": "Some of these results are doubtful; see the notes after them.", "zero_of_the_shifts": "The blank only adds HfO₂ to HfO₂, which should shift nothing, yet its vacuum step lies 0.21 ± 0.05 V from that of the stack with no layer, for an unknown cause. So the zero of these shifts is unsure by about that much, and those from the blank were mostly more negative than the measured ones.", "threshold_shift_of_all_cells_V": {"mean": -0.309, "standard_error": 0.072, "cells": 127, "mean_from_the_stack_with_no_layer": -0.095}, "r2SCAN": {"vacuum_step_hafnia_less_silica_eV": -1.192, "slab_gap_eV": 4.236, "highest_filled_state_shares": {"O": 0.95, "Si": 0.0, "Hf": 0.05, "Pr": 0.0}, "lowest_empty_state_shares": {"O": 0.39, "Si": 0.0, "Hf": 0.61, "Pr": 0.0}, "threshold_shift_V": 0.385, "largest_force_left_eV_per_angstrom": 0.056, "dopants": {"Pr": {"effective_coordination_number": 5.68, "oxygen_bond_angstrom": 2.42, "share_of_its_oxygens_on_Si": 0.65, "share_of_its_oxygens_on_Hf": 0.5}}, "Si_O_Si_bridges": 43, "oxygens_on_one_Si": 10, "O_O_bonds": 0}, "HSE06_on_that_structure": {"vacuum_step_hafnia_less_silica_eV": -1.327, "slab_gap_eV": 5.31}, "structure_from_the_learned_potentials": {"cell_angstrom": [10.5, 10.5, 28.0], "elements": "O Si Si O O Si Si O O Si O O Si O O O O O Si O O O O O O O O O Si O O Si O O O Si Si O O O Si O O O Si O O Si O O Si Si Si O Si O O O O Si O O Si Si Si O Si Si O O O O Hf Hf O Hf Hf O O O Hf Hf O O O O O O O O O O Hf O O O Hf Hf Hf O O O O O O Hf O Hf O O O O O O O O O Hf Hf Hf O O O Hf O O O Hf O O Hf Hf Hf O O Hf O O Hf O O Hf O Hf O O Pr O Pr O O Pr Pr O", "tags": "1000101111101001001100001010101011101111000010000101110001101010001001101211121122121222121222211212211122211212112222212111111212112122221111221111111111", "positions_angstrom": [[10.244, 0.288, 9.729], [2.773, 7.508, 6.116], [5.548, 6.995, 6.92], [3.584, 1.217, 7.861], [2.219, 1.224, 10.186], [3.217, 6.475, 8.626], [0.004, 4.299, 10.282], [3.223, 3.751, 14.437], [4.352, 10.464, 10.067], [4.33, 10.106, 11.654], [8.166, 2.414, 9.41], [2.497, 7.604, 7.715], [3.582, 5.305, 14.287], [8.548, 8.969, 5.958], [0.393, 4.509, 6.694], [5.625, 0.275, 15.5], [6.854, 7.806, 7.432], [10.115, 5.268, 9.057], [3.669, 1.276, 9.456], [0.532, 9.572, 12.691], [9.142, 8.653, 8.528], [6.147, 5.694, 6.158], [2.276, 0.732, 5.728], [8.913, 0.657, 7.495], [1.251, 4.821, 11.166], [10.33, 0.14, 5.35], [0.292, 1.544, 11.983], [8.212, 4.478, 7.402], [0.64, 1.449, 10.389], [4.796, 1.503, 5.578], [9.184, 4.122, 11.197], [2.027, 4.667, 6.648], [2.789, 6.804, 10.175], [0.375, 2.862, 9.668], [4.59, 2.509, 9.919], [0.05, 9.358, 8.948], [5.282, 3.926, 9.612], [4.384, 0.697, 12.822], [5.783, 9.318, 11.7], [1.219, 7.199, 12.17], [6.69, 4.342, 6.859], [7.545, 0.778, 5.234], [4.416, 7.71, 5.963], [2.776, 3.269, 6.238], [7.257, 9.247, 10.796], [5.593, 3.934, 8.001], [2.401, 5.958, 5.68], [9.656, 5.201, 7.51], [9.346, 6.672, 6.899], [7.503, 2.187, 12.002], [8.824, 0.057, 5.963], [2.217, 6.059, 11.512], [0.193, 0.578, 13.288], [0.901, 8.656, 10.127], [1.202, 10.078, 6.056], [2.55, 5.073, 8.136], [4.798, 6.534, 8.28], [7.329, 7.624, 10.687], [4.459, 5.066, 10.327], [6.364, 1.635, 5.991], [6.695, 4.185, 10.466], [6.475, 1.238, 7.574], [7.914, 3.153, 10.853], [3.366, 1.736, 6.345], [7.773, 1.135, 8.557], [0.888, 9.844, 7.646], [1.474, 8.728, 11.654], [8.456, 7.984, 7.224], [6.737, 3.186, 5.746], [3.019, 9.129, 11.849], [7.314, 10.374, 9.591], [1.851, 8.677, 5.462], [2.494, 6.111, 17.23], [4.584, 2.201, 22.34], [0.849, 4.916, 16.992], [7.978, 3.881, 18.384], [1.157, 9.032, 18.574], [2.833, 1.053, 22.764], [7.277, 8.612, 14.346], [4.435, 2.18, 17.231], [2.831, 10.118, 21.236], [6.336, 10.117, 21.235], [9.512, 2.168, 17.912], [4.584, 3.454, 20.758], [6.904, 2.643, 14.797], [6.336, 8.744, 22.705], [9.834, 8.743, 22.716], [8.095, 8.706, 20.753], [6.366, 9.973, 19.031], [2.832, 6.305, 22.765], [0.639, 7.31, 17.805], [4.584, 0.729, 20.949], [9.831, 4.863, 21.241], [8.083, 5.982, 20.945], [6.335, 1.052, 22.763], [2.881, 10.13, 19.045], [6.908, 8.965, 16.201], [4.583, 7.452, 22.337], [10.446, 1.074, 16.22], [1.076, 8.706, 20.753], [8.086, 3.456, 20.756], [9.895, 10.041, 19.15], [6.333, 3.844, 16.919], [6.986, 2.078, 18.564], [1.083, 0.733, 20.948], [2.83, 4.865, 21.243], [4.582, 5.979, 20.95], [9.669, 6.481, 16.708], [6.369, 4.776, 19.187], [6.335, 3.494, 22.711], [2.665, 4.412, 18.938], [8.086, 0.732, 20.945], [9.744, 4.656, 19.065], [8.166, 7.734, 17.084], [1.082, 3.454, 20.761], [2.829, 8.745, 22.705], [6.334, 6.304, 22.763], [8.086, 2.199, 22.338], [6.334, 4.866, 21.24], [4.478, 8.964, 18.67], [4.585, 8.704, 20.753], [2.778, 6.307, 15.259], [1.254, 1.003, 14.452], [6.306, 1.793, 16.579], [9.403, 0.659, 14.281], [8.491, 4.82, 16.495], [5.177, 8.433, 16.945], [8.085, 7.452, 22.336], [2.973, 7.659, 18.482], [9.829, 3.492, 22.714], [8.156, 0.437, 18.716], [0.85, 3.514, 18.369], [1.08, 7.453, 22.337], [4.301, 5.37, 17.249], [9.83, 6.3, 22.765], [9.834, 10.114, 21.238], [9.833, 1.048, 22.766], [1.081, 5.98, 20.949], [4.69, 3.882, 18.372], [10.042, 7.01, 14.944], [3.338, 5.794, 12.67], [6.974, 4.608, 15.023], [2.833, 3.494, 22.716], [1.083, 2.199, 22.343], [7.982, 0.261, 16.724], [5.225, 5.444, 14.343], [5.865, 6.183, 11.847], [0.728, 9.98, 16.865], [6.989, 0.518, 13.399], [8.34, 9.655, 11.924], [7.656, 5.583, 13.404], [3.372, 1.65, 15.001], [9.017, 7.573, 13.094], [1.416, 2.224, 16.898]]}, "structure_after_r2SCAN": {"cell_angstrom": [10.5, 10.5, 28.0], "elements": "O Si Si O O Si Si O O Si O O Si O O O O O Si O O O O O O O O O Si O O Si O O O Si Si O O O Si O O O Si O O Si O O Si Si Si O Si O O O O Si O O Si Si Si O Si Si O O O O Hf Hf O Hf Hf O O O Hf Hf O O O O O O O O O O Hf O O O Hf Hf Hf O O O O O O Hf O Hf O O O O O O O O O Hf Hf Hf O O O Hf O O O Hf O O Hf Hf Hf O O Hf O O Hf O O Hf O Hf O O Pr O Pr O O Pr Pr O", "tags": "1000101111101001001100001010101011101111000010000101110001101010001001101211121122121222121222211212211122211212112222212111111212112122221111221111111111", "positions_angstrom": [[10.259, 0.285, 9.708], [2.773, 7.508, 6.116], [5.548, 6.995, 6.92], [3.584, 1.217, 7.861], [2.258, 1.213, 10.178], [3.217, 6.475, 8.626], [0.036, 4.256, 10.231], [3.306, 3.716, 14.304], [4.358, 10.4, 10.008], [4.362, 10.033, 11.59], [8.182, 2.439, 9.351], [2.497, 7.604, 7.715], [3.662, 5.262, 14.156], [8.548, 8.969, 5.958], [0.393, 4.509, 6.694], [5.678, 0.215, 15.342], [6.854, 7.806, 7.432], [10.115, 5.268, 9.057], [3.707, 1.25, 9.448], [0.566, 9.584, 12.555], [9.142, 8.653, 8.528], [6.147, 5.694, 6.158], [2.276, 0.732, 5.728], [8.913, 0.657, 7.495], [1.28, 4.778, 11.119], [10.33, 0.14, 5.35], [0.285, 1.606, 11.875], [8.212, 4.478, 7.402], [0.676, 1.459, 10.304], [4.796, 1.503, 5.578], [9.233, 4.057, 11.159], [2.027, 4.667, 6.648], [2.797, 6.813, 10.16], [0.429, 2.856, 9.544], [4.662, 2.451, 9.926], [0.05, 9.358, 8.948], [5.291, 3.897, 9.604], [4.436, 0.639, 12.74], [5.817, 9.248, 11.628], [1.212, 7.167, 12.113], [6.69, 4.342, 6.859], [7.545, 0.778, 5.234], [4.416, 7.71, 5.963], [2.776, 3.269, 6.238], [7.281, 9.194, 10.702], [5.593, 3.934, 8.001], [2.401, 5.958, 5.68], [9.656, 5.201, 7.51], [9.346, 6.672, 6.899], [7.485, 2.142, 11.888], [8.824, 0.057, 5.963], [2.223, 6.028, 11.466], [0.214, 0.586, 13.127], [0.925, 8.617, 10.072], [1.202, 10.078, 6.056], [2.55, 5.073, 8.136], [4.798, 6.534, 8.28], [7.354, 7.578, 10.583], [4.426, 5.022, 10.278], [6.364, 1.635, 5.991], [6.707, 4.205, 10.441], [6.475, 1.238, 7.574], [7.924, 3.156, 10.802], [3.366, 1.736, 6.345], [7.773, 1.135, 8.557], [0.888, 9.844, 7.646], [1.513, 8.685, 11.589], [8.456, 7.984, 7.224], [6.737, 3.186, 5.746], [3.067, 9.048, 11.807], [7.3, 10.367, 9.548], [1.851, 8.677, 5.462], [2.592, 6.081, 17.044], [4.7, 2.234, 22.019], [0.957, 4.87, 16.698], [8.091, 3.878, 18.093], [1.278, 9.014, 18.268], [2.949, 1.086, 22.443], [7.355, 8.545, 14.157], [4.517, 2.184, 16.975], [2.947, 10.152, 20.916], [6.453, 10.15, 20.914], [9.595, 2.177, 17.652], [4.7, 3.487, 20.438], [6.957, 2.576, 14.556], [6.452, 8.778, 22.384], [9.95, 8.777, 22.396], [8.211, 8.739, 20.433], [6.469, 9.983, 18.709], [2.948, 6.339, 22.445], [0.751, 7.271, 17.56], [4.7, 0.763, 20.628], [9.948, 4.897, 20.92], [8.2, 6.015, 20.625], [6.451, 1.086, 22.442], [2.99, 10.158, 18.718], [7.023, 8.896, 16.012], [4.7, 7.485, 22.016], [10.516, 1.018, 15.996], [1.192, 8.739, 20.433], [8.202, 3.489, 20.436], [10.033, 10.08, 18.832], [6.43, 3.817, 16.655], [7.089, 2.073, 18.303], [1.199, 0.766, 20.627], [2.947, 4.898, 20.923], [4.699, 6.012, 20.63], [9.792, 6.444, 16.448], [6.494, 4.804, 18.882], [6.452, 3.527, 22.39], [2.764, 4.44, 18.645], [8.202, 0.766, 20.624], [9.851, 4.678, 18.756], [8.304, 7.705, 16.89], [1.199, 3.488, 20.44], [2.946, 8.778, 22.384], [6.45, 6.337, 22.443], [8.202, 2.233, 22.018], [6.45, 4.899, 20.92], [4.583, 8.972, 18.363], [4.701, 8.738, 20.433], [2.865, 6.3, 15.089], [1.294, 1.018, 14.26], [6.39, 1.765, 16.348], [9.42, 0.643, 14.099], [8.584, 4.798, 16.195], [5.297, 8.3, 16.703], [8.202, 7.485, 22.016], [3.065, 7.681, 18.234], [9.946, 3.525, 22.394], [8.269, 0.436, 18.432], [0.95, 3.492, 18.08], [1.196, 7.486, 22.017], [4.432, 5.39, 17.002], [9.947, 6.333, 22.445], [9.95, 10.147, 20.918], [9.95, 1.082, 22.445], [1.198, 6.014, 20.629], [4.808, 3.895, 18.099], [10.146, 7.003, 14.709], [3.383, 5.785, 12.569], [7.072, 4.547, 14.766], [2.95, 3.528, 22.395], [1.199, 2.232, 22.022], [8.096, 0.228, 16.456], [5.306, 5.407, 14.146], [5.84, 6.183, 11.758], [0.853, 9.911, 16.541], [7.016, 0.446, 13.264], [8.39, 9.608, 11.796], [7.704, 5.568, 13.157], [3.426, 1.588, 14.866], [9.05, 7.524, 12.863], [1.52, 2.144, 16.682]]}, "notes_on_the_results": {"known_limit": "Where our DFT code holds a lanthanide's 4f shell in the core, it uses pslibrary's PAW files with an added f projector. That projector was set by agreement with VASP, so a repeat in VASP isn't wholly independent. "}, "run_times": ["melt and quench of 2 cells with the learned potential PET-MAD, 64 runs (154 atoms): 2,975 to 7,373 s each on 4 vCPUs (AMD EPYC, Intel Xeon).", "r²SCAN relaxation in our DFT code, 128 runs (154 atoms): 126 to 710 s each on 16 vCPUs (AMD EPYC, Intel Xeon).", "HSE06 single point in our DFT code, 4 runs (154 atoms): 412 to 942 s each on 16 vCPUs (AMD EPYC, Intel Xeon)."]}